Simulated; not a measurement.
{"formula": "Ga2AlN3", "space_group": "Imm2", "property": "point defect", "of": {"defect": "C on N's site", "site": ["N", "4d", 0, 0.1627, 0.7565]}, "method": {"name": "HSE06 supercell at one k-point, with the atoms held where r²SCAN left them after a search in PBEsol, and corrected for its size, with a higher spin's energy counted from its closed shell's by a second code", "program": "VASP 6.6.1, with our DFT code for the band gap and the permittivities, our DFT code for the energy of a higher spin against its closed shell, and pydefect 0.10.1 for the correction", "known_error": "Only two deep acceptors' levels were checked, which were 0.06 and 0.13 eV deeper than measured. None of those checks against measurement had a state whose energy was counted from its closed shell's by a second code, as one is here."}, "notes": ["The remaining notes are on the crystal's structure and ground state.", "The gap in r²SCAN is typically 20 to 30% too narrow, by our tests."], "caution": "Some of these results are doubtful; see the notes after them.", "values": {"host_band_gap_eV": 3.77, "stable_charges": null, "transition_levels": [{"charges": "+3/+1", "above_valence_band_eV": null, "below_conduction_band_eV": null}, {"charges": "+1/0", "above_valence_band_eV": null, "below_conduction_band_eV": null}, {"charges": "0/-1", "above_valence_band_eV": 1.27, "below_conduction_band_eV": 2.49}]}, "structure": {"cell": {"a": 3.151, "b": 9.453, "c": 4.451}, "sites": [["Ga", "4d", 0, 0.3341, 0], ["Al", "2a", 0, 0, 0.0011], ["N", "2b", 0, 0.5, 0.7377], ["N", "4d", 0, 0.1627, 0.7565]], "relaxed_in": "r²SCAN", "starting_structure": "a calculated one from the Alexandria database"}, "ground_state": {"method": "r²SCAN", "program": "our DFT code", "energy_above_hull_meV_per_atom": 13, "magnetic_order": "none"}, "notes_on_the_results": {"notes": ["Charges from +3 to −1 were calculated, in a supercell of 72 atoms whose images lie 9.5 Å apart. There, at one mean-value k-point, away from Γ, VASP relaxed 17 defect structures with PBEsol, and then, with r²SCAN, the best at each charge that the defect held. A relaxation stops, often at its first step in the second functional, once it is predicted to gain under 4 meV more in the first or 8 meV in the second, and that gain is counted. One that runs out of steps may have up to 50 meV left. The size correction (after Kumagai and Oba) uses a static permittivity of 9.2. Of two sites it is on the one that is lowest at a charge of −1, by 0.22 eV in PBEsol. Its other charges were started only there, and on another site its levels may differ.", "VASP then ran HSE06 on five of the defect's structures and on the perfect cell, with the atoms held. Those are the states that were stable in r²SCAN or might become so, and the hybrid hasn't tested any other charge. The valence-band top is the perfect cell's highest level, moved by r²SCAN's step from its k-point to the true top, and the gap of 3.8 eV is HSE06's by our DFT code.", "The level (+3/+1) isn't settled: at a charge of +2, a further electron may well be held like the one before it, but this method can't show by how much. The charge of +1 may not be stable at all, since the state at a charge of +2 may lie lower. (0/−1) lies 1.27 eV above the valence-band top and 2.49 eV below the conduction-band bottom.", "At a charge of −1, it has 1 Al at 1.90 Å and 3 Ga at 1.92 Å, where N had 1 Al at 1.88 Å and 3 Ga at 1.95 Å. At a charge of 0, with one unpaired electron and 45% of the atoms' spin on one C, it has 3 Ga at 1.94 to 1.98 Å and 1 Al at 2.01 Å, where N had 1 Al at 1.88 Å and 3 Ga at 1.95 Å. At a charge of +1, with two unpaired electrons and 40% of the atoms' spin on one C, it has 3 Ga at 1.99 to 2.03 Å and 1 Al at 2.04 Å, where N had 1 Al at 1.88 Å and 3 Ga at 1.95 Å. At a charge of +3, with two unpaired electrons and 39% of the atoms' spin on one C, it has 1 N at 1.40 Å, 1 Al at 2.00 Å and 2 Ga at 2.10 to 2.13 Å, where N had 1 Al at 1.88 Å and 3 Ga at 1.95 Å (of which 1 Ga is now 3.24 Å away), and lies 1.0 Å off the site, and one N atom has moved 0.8 Å towards the defect's site.", "Where a closed shell's last filled and first empty orbitals lay close in energy and were at least partly localised, our DFT code relaxed it in r²SCAN both without spin and as a triplet. For the charge of +3, where they lay 0.43 eV apart, the triplet was then relaxed in VASP too, and there it lies 0.39 eV lower than the closed shell, and so takes its place. Our DFT code then ran HSE06 on both spins, each held at its own structure in r²SCAN. The higher spin's energy is VASP's for the closed shell plus our DFT code's difference, and its atoms' spins are our DFT code's, by Hirshfeld's partition. In HSE06 the triplet at +3 is 0.35 eV lower than the closed shell, and takes its place. No state with opposed spins and no net moment was sought.", "No charge more positive than +3 was calculated, though it may reach one, so a level may be missing. Each charge's spin was chosen at a k-point that splits degenerate levels, and in PBEsol unless another came close there or a triplet was run as above, so a higher one may be the true one. Only the nearest neighbours are listed, so longer bonds may be left out.", "HSE06 often makes so wide a gap too narrow, by a few tenths of an eV or, in the widest, by over 2 eV, so levels may lie further from one edge or both than is given, and one just inside the true gap may be missed.", "With two or more holes, this defect may have a lower structure than the search found, since the atoms around it can then bond or move in more ways than were tried. So the values that this is likeliest to change aren't given, and the others are for the structures that were found."]}, "run_times": {"this_property": ["Our DFT code, r²SCAN single point (6 atoms, 135 k-points): 6 s on 4 vCPUs (Intel Xeon Platinum 8488C).", "Our DFT code, HSE06 single point (6 atoms, 135 k-points): 12 s on 16 vCPUs (AMD EPYC).", "Our DFT code, r²SCAN single point with band energies (6 atoms, 243 k-points, bands at 4 k-points): 9 s on 4 vCPUs (Intel Xeon Platinum 8175M).", "Our DFT code, r²SCAN DFPT Γ-point phonons, permittivity and Born charges with their ground state (6 atoms, 240 k-points, further k-points of its own for the field's response): 40 s on 4 vCPUs (Intel Xeon 6975P-C).", "pydefect, finite-size charge corrections, 30 runs: 2 to 4 s each on 4 vCPUs, summing to 76 s.", "Our DFT code, r²SCAN relaxation of a supercell's atoms, to compare its spins, 2 runs (72 atoms, 1 k-point): 51 s (3 steps) and 2.8 min (spin-polarised, 4 steps) on 4 vCPUs (Intel Xeon).", "Our DFT code, HSE06 single point of a supercell, to compare its spins, 2 runs (72 atoms, 1 k-point): 3.1 min (spin-polarised) and 4.7 min on 4 vCPUs (Intel Xeon).", "Its runs, timed or not, include those on the perfect crystal, and the semilocal search for the defect's structures."]}}